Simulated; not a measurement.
{"formula": "Y3Fe4GaO12", "space_group": "I-42d", "property": "effective masses", "method": {"name": "r²SCAN+U without spin–orbit coupling or phonons, as the bare bands' conductivity masses, averaged over each edge's carriers at 300 K", "program": "The DFT code and BoltzTraP2 26.3.1"}, "notes": ["A carrier's mass is the harmonic mean over directions.", "The distance to the next band is the least at one k-point, among the states within 0.1 eV of the edge.", "A density-of-states mass is that of one band with both spins which would hold as many carriers.", "The moments are held in their order, which a real crystal may have lost at 300 K. Another order, even of nearly the same energy, can halve or double a heavy mass.", "These masses can depend strongly on the U, and with the same U two codes differed by a quarter in one of our tests. Real carriers in such a crystal may hop as small polarons, which are left out.", "The remaining notes are on the crystal's structure and ground state.", "In our tests on oxides, the gap in r²SCAN with a U missed measured ones by 0.5 eV on average, and was about as often too wide as too narrow.", "r²SCAN+U can choose the wrong magnetic order, or give one to a crystal that really has none."], "caution": "Some of these results are doubtful; see the notes after them.", "structure": {"cell": {"a": 12.371, "c": 12.388}, "sites": [["Y", "8c", 0, 0, 0.2498], ["Y", "8d", 0.1248, 0.25, 0.125], ["Y", "8d", 0.6261, 0.25, 0.125], ["Fe", "4a", 0, 0, 0], ["Fe", "4b", 0, 0, 0.5], ["Fe", "8d", 0.3753, 0.25, 0.125], ["Fe", "16e", -0.0006, 0.2492, 0.8745], ["Ga", "8d", 0.8754, 0.25, 0.125], ["O", "16e", 0.0264, 0.1931, 0.7242], ["O", "16e", 0.0277, 0.6933, 0.0268], ["O", "16e", 0.0565, 0.0998, 0.4014], ["O", "16e", 0.0569, 0.5992, 0.3483], ["O", "16e", 0.1519, 0.2215, 0.932], ["O", "16e", 0.1507, 0.723, 0.818]], "relaxed_in": "r²SCAN+U (U = 2.5 eV on Fe)", "starting_structure": "a calculated one from the Materials Project"}, "values": {"electron_mass_mₑ": 1.8, "electron_masses_by_direction_mₑ": {"in the ab plane": 1.9, "along c": 1.6}, "electron_density_of_states_mass_mₑ": 1.1, "effective_density_of_conduction_states_at_300_K_per_cm3": 2.7e+19, "conduction_bottom_at": "Γ", "distance_to_the_next_conduction_band_of_its_spin_eV": 0.29, "distance_to_the_conduction_bottom_of_the_other_spin_eV": 0.25, "hole_mass_mₑ": 4.1, "hole_masses_by_direction_mₑ": {"in the ab plane": 4.2, "along c": 3.9}, "hole_density_of_states_mass_mₑ": 3.4, "effective_density_of_valence_states_at_300_K_per_cm3": 1.6e+20, "valence_top_at": "Γ", "distance_to_the_next_valence_band_of_its_spin_eV": 0.0, "distance_to_the_valence_top_of_the_other_spin_eV": 0.07}, "ground_state": {"method": "r²SCAN+U", "program": "dft", "energy_above_hull_meV_per_atom": 0, "magnetic_order": "ferrimagnetic"}, "notes_on_the_results": {"on_the_method": {"known_error": "We have no test on magnets or on bands as narrow as its holes', whose masses depend strongly on the functional and the U, and whose real carriers often hop as small polarons."}}, "run_times": {"this_property": ["r²SCAN+U single point with band energies, 10 runs (80 atoms, 45 k-points, spin-polarised): from 2.4 min (bands at 13 k-points) to 18 min (bands at 108 k-points) on 16 vCPUs, summing to 99 min.", "BoltzTraP2, band interpolation and Boltzmann transport (80 atoms, 52 bands, 269 irreducible k-points): 10 s on 4 vCPUs (AMD EPYC).", "Together these used 26 vCPU-hours."]}}